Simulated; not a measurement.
{"formula": "LaTa2O5N", "space_group": "Pc", "property": "spin–orbit splittings at the band edges", "method": {"name": "r²SCAN with spin–orbit coupling", "program": "dft", "known_error": "In our tests on 11 semiconductors with no atom heavier than tellurium, r²SCAN's split-off energies were typically 5% under the measured ones (in Carrier and Wei, arXiv:cond-mat/0403409), while its gaps are usually too narrow, and its spin splittings have had only one test against measurement (Sakano et al., arXiv:1205.3005)."}, "notes": ["The bands, and so the gap, were made self-consistent with spin–orbit coupling, with no atom moved.", "Coordinates of k are in the reciprocal axes of the conventional cell.", "The remaining notes are on the crystal's structure and ground state.", "The gap in r²SCAN is typically 20 to 30% too narrow, by our tests."], "caution": "The crystal's structure or ground state is in some doubt; see the notes after the results.", "structure": {"cell": {"a": 7.67, "b": 5.508, "c": 11.176, "beta": 90.03}, "sites": [["La", "2a", 0, 0.2054, 0], ["La", "2a", 0.488, 0.2918, 0.9261], ["Ta", "2a", 0.2442, 0.2084, 0.3212], ["Ta", "2a", 0.252, 0.2873, 0.6177], ["Ta", "2a", 0.7391, 0.2202, 0.3231], ["Ta", "2a", 0.7424, 0.2888, 0.6105], ["O", "2a", 0.1852, 0.3794, 0.1754], ["O", "2a", 0.2077, 0.4802, 0.4428], ["O", "2a", 0.2784, 0.0275, 0.4957], ["O", "2a", 0.4975, 0.3989, 0.5911], ["O", "2a", 0.6954, 0.1201, 0.7557], ["O", "2a", 0.71, 0.0271, 0.4926], ["O", "2a", 0.781, 0.4801, 0.4435], ["O", "2a", 0.8031, 0.3833, 0.176], ["O", "2a", 0.9926, 0.1049, 0.3475], ["O", "2a", 0.9917, 0.2085, 0.6102], ["N", "2a", 0.2946, 0.1234, 0.7608], ["N", "2a", 0.4962, 0.2974, 0.3213]], "relaxed_in": "r²SCAN", "starting_structure": "a calculated one from the Alexandria database"}, "values": {"r²SCAN_gap_without_the_coupling_eV": 2.73, "r²SCAN_gap_with_the_coupling_eV": 2.71, "valence_top_at": "zone-boundary point k = (0.5, 0, 0)", "conduction_bottom_at": "Γ", "valence_spin_splitting_meV": 0, "valence_spin_splitting_coefficient_α_eV_Å": 0.05, "conduction_spin_splitting_meV": 0, "conduction_spin_splitting_coefficient_α_eV_Å": 0.07}, "ground_state": {"method": "r²SCAN", "program": "dft", "energy_above_hull_meV_per_atom": 31, "magnetic_order": "none"}, "notes_on_the_results": {"notes": ["Without the coupling, neither edge is a threefold level that lies clear of the other bands, so no split-off energy is given.", "Spins at the valence edge: the band's two branches lie within 1 meV of each other. Near the zone-boundary point k = (0.5, 0, 0) they part by 2αk, with a linear coefficient α of 0.05 eV Å roughly across [3 0 1] and next to nothing along it. The spins mix Rashba's pattern with Dresselhaus's. Their component along any one axis makes up at most 57% of their squared length, with each direction of k weighted by its splitting squared. Rashba's pattern makes up 74% of the spins' squared length, with the same weights.", "Spins at the conduction edge: the band's two branches lie within 1 meV of each other. Near Γ they part by 2αk, with a linear coefficient α of 0.07 eV Å roughly along [1 0 0] and next to nothing across it. The spins keep mostly to one axis, along [0 1 0]. Their component along it makes up 100% of their squared length, with each direction of k weighted by its splitting squared. Rashba's pattern makes up 52% of the spins' squared length, with the same weights.", "The remaining notes are on the crystal's structure and ground state.", "Another structure of this formula, one from the Materials Project in space group P2_1, lies 5 meV per atom below the crystal."]}, "run_times": {"this_property": ["r²SCAN+SOC single point with band energies (36 atoms, 24 k-points, with a search for the band edges over many further k-points): 5.1 min on 16 vCPUs (Intel Xeon)."]}}